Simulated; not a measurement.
{"material": "perovskite CaTiO₃, as a (001) film clamped to the lattice of SrMoO₃", "wanted": "its permittivity, soft modes and gap, as a capacitor's dielectric", "series": ["perovskite ATiO₃, as a (001) film clamped to the lattice of SrMoO₃: A changes", "perovskite CaTiO₃, as a (001) film clamped to the lattice of an electrode: the electrode changes"], "method": "Plane-wave PAW DFT in VASP 6.6.1 (a patched build, r10), at 0 K and without spin, in a neutral periodic cell, Ca₄Ti₄O₁₂. It has a cutoff of 600 eV, mostly the GW potentials, a correction for Pulay stress, and 16 k-points, moved a quarter of a step off Γ. The learned potential PET-MAD searched for distortions from 34 shaken starts, in 2 orientations, and PBEsol relaxed its lowest 3 minima and went on from the lowest. Each functional relaxed the atoms and the lattice itself, and went on downhill wherever a vibration at Γ was unstable, alone or with a strain, whose stiffness was taken from the learned potential. So only distortions with this cell's period were tried. The film is a bulk cell with no surfaces, which can stretch and shear out of its plane. Its strain is counted from the stress-free cell's lattice in the same functional, made cubic at its own volume, and is positive in tension. The electrode gives only its lattice, which is relaxed in that functional without spin. The misfit is between the two crystals' lattices, each averaged to its ideal phase's symmetry. Force constants are by central differences: along all 57 directions in PBEsol, and along the soft and polar ones (14 in r²SCAN+rVV10 and 14 in the LDA) in the others, with PBEsol's between the rest. Optical permittivities and Born charges are by perturbation theory, which VASP doesn't have for meta-GGAs. So each permittivity that is labelled r²SCAN+rVV10 has that functional's structure and forces, but PBEsol's optical part and Born charges on that structure. For fields of 1 MV/cm, the atoms are relaxed at fixed strain under the field's forces on their zero-field Born charges, with the symmetry that the field leaves. Gaps are on a finer mesh through Γ. A hybrid's is for the r²SCAN+rVV10 structure, as PBEsol's gap there plus the hybrid's change from it on a coarse mesh. The dielectric-dependent hybrid is PBE0 with its share of exact exchange set to 1 over PBEsol's mean optical permittivity there.", "definitions": "Permittivities are relative and at fixed strain, for one domain with classical ions at 0 K, and have no part from moving walls, hopping defects or carriers. a, b and c are the conventional axes of the ideal perovskite structure, as this cell deforms them. Where it shears them, values along a, b and c are along the three perpendicular directions that lie nearest to them. A mean is a third of the trace. A numerical range is for every force constant being 0.1 eV/Å² stiffer or softer, and a permittivity is given as over a value where a direction that carries a dipole is too flat to resolve. The permittivity between two fields is the change in electric displacement over the change in field, each applied to the relaxed cell. An axis's soft mode is the lowest transverse vibration that gives at least a tenth of the ions' permittivity along it, or else the one that gives most. Where several give about a tenth, a slight change in the forces can change which that is. Even with no strain, a film's plane can split equal vibrations, and so their share. A negative frequency is an imaginary one. A polar distortion is one that allows a polarisation which the ions on their ideal sites wouldn't, and may be only a dopant's off-centring. Shifts are from the nearest ideal sites, less the anions' mean shift. Their polarisation has no part from the electrons, and includes that of the atoms that move around a dopant or vacancy, which isn't ferroelectricity. Space groups hold within 0.012 Å, and coordinations are Hoppe's effective ones. A cell's framework is the bonds of the cations on Ti's sites, up to 1.3 times each one's mean length. The cell counts as its phase while it keeps most of the ideal framework's bonds, gains few others, and keeps roughly its shape, so it may be tilted, distorted, or rebuilt around a dopant.", "known_errors": ["Against measurements, where the first method is judged by marks that were set beforehand. In these checks alone, a cell with any polar distortion counts as having a 1/ε of 0, since none of the measured crystals is ferroelectric.", "1/ε of titanates and KTaO₃ at room temperature, in r²SCAN+rVV10, PBEsol and the LDA: 5 values are off by a mean 46%, 61% and 32%, or with signs −43%, −61% and −12% (mark 20%). That misses. Scored again afterwards, with each polar cell's own permittivity: 5 values are off by a mean 36%, 42% and 32%, or with signs −33%, −41% and −12%.", "1/ε of rutile, titanates and BaZrO₃ under 50 K, in r²SCAN+rVV10, PBEsol and the LDA: 6 values are off by a mean 32%, 49% and 31%, or with signs −27%, −49% and −2.7% (mark 20%). That misses.", "1/ε between undoped oxides or their axes, in r²SCAN+rVV10, PBEsol and the LDA: 20 changes are off by 23%, 24% and 26% of their mean size (mark 50%); the sign is right in 20, 20 and 20 of 20 (mark 80%). That passes. Scored again afterwards, with each polar cell's own permittivity: 20 changes are off by 24%, 26% and 26% of their mean size; the sign is right in 20, 19 and 20 of 20.", "Whether a crystal, alloy or strained film is ferroelectric when cold, in r²SCAN+rVV10, PBEsol and the LDA: it's right in 17, 15 and 17 of 19 (mark 80%). That passes.", "Anatase's soft mode under strain, with no measurement on strained rutile, in r²SCAN+rVV10, PBEsol and the LDA: 3 changes are off by 113%, 121% and 62% of their mean size (mark 50%); the sign is right in 3, 3 and 3 of 3 (mark 100%). That misses.", "SrTiO₃'s permittivity between ±1 MV/cm at room temperature, from a fit that is probably extrapolated, and which of two directions in rutile a field lowers more, in r²SCAN+rVV10, PBEsol and the LDA: 1 value is off by 39%, 54% and 17%, or with signs 39%, 54% and 17% (mark 30%); the sign is right in 1, 1 and 1 of 1 (mark 100%). That misses.", "Undoped oxides' soft modes at room temperature, in r²SCAN+rVV10, PBEsol and the LDA: 11 values are off by a mean 17%, 27% and 15%, or with signs −14%, −27% and −9% (mark 15%). That misses.", "Lattice constants from rutile to RuO₂, IrO₂ and SnO₂, in r²SCAN+rVV10, PBEsol and the LDA: 6 changes are off by 10%, 17% and 16% of their mean size (mark 20%); the sign is right in 6, 6 and 6 of 6 (mark 100%). That passes.", "Undoped oxides' lattice constants at room temperature, in r²SCAN+rVV10, PBEsol and the LDA: 12 values are off by a mean 0.2%, 0.3% and 1.2%, or with signs −0.2%, −0.3% and −1.2% (mark 0.5%). That passes.", "Undoped oxides' optical permittivity, which for the first method is PBEsol's on its structure, in r²SCAN+rVV10, PBEsol and the LDA: 7 values are off by a mean 15%, 16% and 15%, or with signs 15%, 16% and 15% (mark 10%). That misses.", "Undoped oxides' gaps, mostly optical ones, in HSE06, the dielectric-dependent hybrid, r²SCAN+rVV10, PBEsol and the LDA: 18 values are off by a mean 8%, 6%, 29%, 42% and 40%, or with signs −2.6%, 3.0%, −29%, −42% and −40% (mark 10%); 11 changes are off by 38%, 20%, 38%, 48% and 43% of their mean size (mark 50%); the sign is right in 10, 11, 10, 9 and 10 of 11 (mark 80%). That passes.", "Undoped CaTiO₃'s permittivity in r²SCAN+rVV10 is about 290 to 590 along its axes, against a measured 170 at room temperature (quoted by Železný and others).", "A ferroelectric cell's permittivity is that of one frozen domain. So a dopant or strain that makes it more polar can lower it here, and yet raise it at room temperature, by bringing the Curie point nearer. No such permittivity has a check against measurements.", "A finer k-mesh moved a soft mode's force constant by up to 0.1 eV/Å² in rutile, anatase and SrTiO₃, which is about 3% of a permittivity of 100, and 30% of one of 1,000. Equivalent axes can differ by as much. Four cases were repeated whole on finer meshes, which moved their gaps by under 1%.", "In the first 63 repeats in Quantum ESPRESSO, with other potentials, PBEsol's 1/ε differed by a median 3%. Soft crystals differed more: KTaO₃'s permittivity was about 330 here and 2,500 there, and BaO's 109 and 75.", "The learned potential slightly favours polar forms. Of the first 135 cells that were searched again from another seed, two ended lower, by 1 and 4 meV per formula unit. "], "doubts": ["Some of these results are doubtful; see the notes after them."], "static_permittivity_normal_to_the_film": {"r²SCAN+rVV10": 44.6, "PBEsol": 47.2, "LDA": 43.1}, "static_permittivity_along_a_b_c": {"r²SCAN+rVV10": [34.4, 34.4, 44.6], "PBEsol": [34.8, 34.8, 47.2], "LDA": [37.7, 37.7, 43.1]}, "mean_static_permittivity": {"r²SCAN+rVV10": 37.8, "PBEsol": 38.9, "LDA": 39.5}, "principal_static_permittivities": {"r²SCAN+rVV10": [29.0, 39.9, 44.6], "PBEsol": [31.1, 38.6, 47.2], "LDA": [33.4, 41.9, 43.1]}, "optical_permittivity_along_a_b_c": {"PBEsol on the r²SCAN+rVV10 structure": [5.33, 5.33, 5.82], "PBEsol": [5.31, 5.31, 5.8], "LDA": [5.46, 5.46, 5.92]}, "normal to the film": {"static_permittivity's_numerical_range": {"r²SCAN+rVV10": [43.8, 45.4], "PBEsol": [46.2, 48.2], "LDA": [42.3, 43.9]}, "permittivity_between_fields_of_±1_MV_per_cm": {"r²SCAN+rVV10": 44.4, "PBEsol": 47.0, "LDA": 43.0}, "polarisation_gained_in_each_field_uC_per_cm2": {"r²SCAN+rVV10": [3.84, 3.84], "PBEsol": [4.07, 4.07], "LDA": [3.72, 3.72]}, "energy_stored_in_each_field_J_per_cm3": {"r²SCAN+rVV10": [1.91, 1.91], "PBEsol": [2.03, 2.03], "LDA": [1.85, 1.85]}}, "soft_mode_along_a_b_c_per_cm": {"r²SCAN+rVV10": [221, 221, 158], "PBEsol": [135, 135, 151], "LDA": [222, 222, 155]}, "its_share_of_the_ions'_permittivity": {"r²SCAN+rVV10": [0.18, 0.18, 0.13], "PBEsol": [0.11, 0.11, 0.18], "LDA": [0.22, 0.22, 0.14]}, "the_cell's_lowest_and_highest_optical_vibration_per_cm": {"PBEsol": [105, 786]}, "gap_eV": {"r²SCAN+rVV10": 3.3, "PBEsol": 2.93, "LDA": 2.86, "HSE06": 4.48, "dielectric-dependent hybrid": 4.6}, "dielectric-dependent_hybrid's_share_of_exact_exchange": 0.182, "space_group": {"r²SCAN+rVV10": "Pmn2_1, with a polar distortion", "PBEsol": "Pmn2_1, with a polar distortion", "LDA": "Pmn2_1, with a polar distortion"}, "a_b_c_A": {"r²SCAN+rVV10": [3.961, 3.961, 3.722], "PBEsol": [3.951, 3.951, 3.717], "LDA": [3.919, 3.919, 3.675]}, "angles_deg": {"r²SCAN+rVV10": [90.0, 90.0, 90.0], "PBEsol": [90.0, 90.0, 90.0], "LDA": [90.0, 90.0, 90.0]}, "volume_per_formula_unit_A3": {"r²SCAN+rVV10": 58.39, "PBEsol": 58.03, "LDA": 56.44}, "mean_polar_shift_of_Ti_along_a_b_c_A": {"r²SCAN+rVV10": [-0.151, 0.151, 0.0], "PBEsol": [-0.153, 0.153, 0.0], "LDA": [-0.138, 0.138, 0.0]}, "polarisation_of_the_ions'_shifts_by_formal_charges_uC_per_cm2": {"r²SCAN+rVV10": 30.4, "PBEsol": 31.2, "LDA": 28.4}, "mean_angle_at_the_anions_that_join_octahedra_deg": {"r²SCAN+rVV10": 153.5, "PBEsol": 153.1, "LDA": 152.6}, "as_a_film": {"normal_along_a_b_c": [0.0, 0.0, 1.0], "electrode's_a_A": {"r²SCAN+rVV10": [3.961], "PBEsol": [3.951], "LDA": [3.919]}, "strain_of_a_that_sets_the_plane_percent": {"r²SCAN+rVV10": [4.0], "PBEsol": [3.87], "LDA": [4.04]}, "mean_stress_in_the_plane_GPa": {"r²SCAN+rVV10": 8.5, "PBEsol": 7.6, "LDA": 9.8}, "energy_over_the_stress-free_cell_meV_per_formula_unit": {"r²SCAN+rVV10": 140.8, "PBEsol": 119.5, "LDA": 161.0}}, "what_explains_them_in_r²SCAN+rVV10": {"by_element": {"Ca": {"mean_bond_A": 2.497, "shortest_bond_A": 2.299, "coordination": 7.6, "largest_shift_A": 0.32, "mean_PBEsol_born_charge_along_a_b_c_e": [2.52, 2.52, 2.39]}, "Ti": {"mean_bond_A": 1.924, "shortest_bond_A": 1.857, "coordination": 4.9, "largest_shift_A": 0.22, "mean_PBEsol_born_charge_along_a_b_c_e": [5.41, 5.41, 6.62]}, "O": {"largest_shift_A": 0.47, "mean_PBEsol_born_charge_along_a_b_c_e": [-2.64, -2.64, -3.0]}}, "framework's_bonds": {"ideal": 24, "lost": 0, "new": 0}, "valence_edge": {"over_the_mean_potential_at_the_oxygen_cores_eV": 121.82, "elements'_shares": {"O": 0.96}}, "conduction_edge": {"over_the_mean_potential_at_the_oxygen_cores_eV": 125.13, "elements'_shares": {"Ti": 0.89, "O": 0.1}}}, "changes": {"from": "perovskite CaTiO₃, as a (001) film at 0% biaxial strain", "1000 over the static permittivity normal to the film": {"r²SCAN+rVV10": 20.4, "PBEsol": 20.5, "LDA": 18.2, "methods_agree_on_the_sign": "yes"}, "1000 over the mean static permittivity": {"r²SCAN+rVV10": 24.1, "PBEsol": 24.8, "LDA": 20.1, "methods_agree_on_the_sign": "yes"}, "the permittivity between fields of ±1 MV/cm normal to the film": {"r²SCAN+rVV10": -144.6, "PBEsol": -159.0, "LDA": -102.0, "methods_agree_on_the_sign": "yes"}, "the gap, in eV": {"r²SCAN+rVV10": 0.46, "PBEsol": 0.51, "LDA": 0.44, "HSE06": 0.51, "dielectric-dependent hybrid": 0.73, "methods_agree_on_the_sign": "yes"}}, "r²SCAN+rVV10_structure": {"cell_A": [[3.961, 3.961, 0.0], [3.961, -3.961, 0.0], [0.0, 0.0, -7.443]], "fractional_positions": {"Ca": "0.0381 0.9943 0.5000; 0.9492 0.9847 0.0000; 0.5508 0.4847 0.5000; 0.4619 0.4943 0.0000", "Ti": "0.0079 0.4741 0.7445; 0.0079 0.4741 0.2555; 0.4921 0.9741 0.7555; 0.4921 0.9741 0.2445", "O": "0.9743 0.5888 0.5000; 0.0204 0.4340 0.0000; 0.2880 0.3029 0.7096; 0.4796 0.9340 0.5000; 0.2880 0.3029 0.2904; 0.5257 0.0888 0.0000; 0.2120 0.8029 0.7904; 0.2120 0.8029 0.2096; 0.7975 0.2221 0.7080; 0.7025 0.7221 0.7920; 0.7975 0.2221 0.2920; 0.7025 0.7221 0.2080"}}, "notes_on_the_results": {"doubts": ["In r²SCAN+rVV10, PBEsol and the LDA the cell is polar, so its permittivity may be a frozen ferroelectric's, and far from that at room temperature."]}, "run_times": ["a search with the learned potential PET-MAD, 3 runs (20 atoms): 84 to 93 s each on 16 vCPUs (AMD EPYC, Intel Xeon).", "PBEsol relaxation in VASP, 7 runs (20 atoms): 103 to 813 s each on 16 vCPUs (AMD EPYC, Intel Xeon).", "PBEsol forces on displaced atoms in VASP, 4 runs (20 atoms): 582 to 1,328 s each on 16 vCPUs (AMD EPYC).", "r²SCAN+rVV10 relaxation in VASP, 3 runs (20 atoms): 630 to 2,019 s each on 16 vCPUs (AMD EPYC).", "PBEsol permittivity and Born charges by perturbation theory in VASP, 3 runs (20 atoms): 850 to 1,042 s each on 16 vCPUs (AMD EPYC, Intel Xeon).", "r²SCAN+rVV10 forces on displaced atoms in VASP, 7 runs (20 atoms): 439 to 1,066 s each on 16 vCPUs (AMD EPYC, Intel Xeon).", "r²SCAN+rVV10 relaxation under constant forces in VASP (20 atoms): 832 s on 16 vCPUs (Intel Xeon).", "r²SCAN+rVV10 levels on a fine mesh in VASP (20 atoms): 247 s on 16 vCPUs (Intel Xeon).", "PBEsol relaxation under constant forces in VASP (20 atoms): 211 s on 16 vCPUs (AMD EPYC).", "PBEsol levels on a fine mesh in VASP, 3 runs (20 atoms): 107 to 161 s each on 16 vCPUs (AMD EPYC, Intel Xeon).", "LDA relaxation in VASP, 3 runs (20 atoms): 132 to 934 s each on 16 vCPUs (AMD EPYC, Intel Xeon).", "LDA forces on displaced atoms in VASP, 4 runs (20 atoms): 102 to 654 s each on 16 vCPUs (AMD EPYC).", "LDA permittivity and Born charges by perturbation theory in VASP (20 atoms): 526 s on 16 vCPUs (Intel Xeon).", "LDA relaxation under constant forces in VASP (20 atoms): 152 s on 16 vCPUs (AMD EPYC).", "LDA levels on a fine mesh in VASP (20 atoms): 106 s on 16 vCPUs (Intel Xeon).", "HSE06 single point in VASP, 2 runs (20 atoms): 233 to 455 s each on 32 vCPUs (AMD EPYC, Intel Xeon).", "dielectric-dependent hybrid single point in VASP (20 atoms): 543 s on 32 vCPUs (AMD EPYC)."]}